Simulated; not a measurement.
{"material": "amorphous SiO₂/largely crystalline HfO₂ with an oxide layer of 75% Sr and 25% Mo", "family": "dipole layers between amorphous silica and largely crystalline hafnia", "design": {"dopant": "Sr", "codopant": "Mo", "share": 25}, "added_cations_1e14_per_cm2": {"Mo": 1.81, "Sr": 5.44}, "method": "Learned potentials made this structure. NEP89 quenched the two films, and PET-MAD relaxed them, and then, with every mass set to 25 u, melted the middle of the stack at 5000 K, held it at 3200 K for 4.5 ps, cooled it to 1400 K in 9 ps and then to 100 K, and relaxed it. r²SCAN at 500 eV (PAW, Γ point, dipole correction) then relaxed it for up to 12 steps, towards 0.12 eV/Å. Atoms tagged 0 stayed where the potentials put them, and those tagged 2 moved as one body. The undoped stacks' and crystalline oxides' values were calculated beforehand in the DFT code, with the same PAW files. A threshold shift is the vacuum step of a blank, which is the same stack with a layer of HfO₂, less this stack's.", "check_against_measurements": "This method missed its check: for six elements, differences between mean shifts were 0.32 V off, where 0.25 was allowed and predicting no change gives 0.44. That supports a large change's direction, and not its size. The other quantities are unchecked. No measured shift was compared for Mo. Measured with Sr alone, in other stacks: the most negative of five caps of unknown dose (Kirsch et al., Applied Physics Letters, 2008), whose shifts were 0.25 to 0.6 V in size (Sivasubramani et al., VLSI Symposium 2007).", "limits": "There is no silicon channel, gate metal or fixed charge, and the layer was put at the interface by hand. The potentials have no explicit long-range electrostatics. PET-MAD's energies favour large dipoles more than r²SCAN's do, so it probably exaggerates differences between layers. The slab's free faces can set its gap. The melt's height is fixed by an assumed volume for each oxide, which the added thickness mostly repeats.", "note": "This is one small glass. Its step scatters from glass to glass by 0.6 to 1.2 V, depending on the layer, so only the mean of many is a prediction. A state's shares are as the DFT code divides it among the atoms, and another division would give other shares.", "zero_of_the_shifts": "The blank only adds HfO₂ to HfO₂, which should shift nothing, yet its vacuum step lies 0.26 ± 0.05 V from that of the stack with no layer, for an unknown cause. So the zero of these shifts is unsure by about that much, and those from the blank were mostly more negative than the measured ones.", "threshold_shift_of_all_cells_V": {"mean": -0.851, "standard_error": 0.081, "cells": 127, "mean_from_the_stack_with_no_layer": -0.588}, "r2SCAN": {"vacuum_step_hafnia_less_silica_eV": -0.176, "slab_gap_eV": 2.278, "highest_filled_state_shares": {"Si": 0.0, "O": 0.96, "Hf": 0.04, "Sr": 0.0, "Mo": 0.0}, "lowest_empty_state_shares": {"Si": 0.01, "O": 0.37, "Hf": 0.02, "Sr": 0.0, "Mo": 0.59}, "threshold_shift_V": -1.966, "largest_force_left_eV_per_angstrom": 0.091, "dopants": {"Mo": {"effective_coordination_number": 4.52, "oxygen_bond_angstrom": 1.824, "share_of_its_oxygens_on_Si": 0.2, "share_of_its_oxygens_on_Hf": 0.6}, "Sr": {"effective_coordination_number": 5.06, "oxygen_bond_angstrom": 2.502, "share_of_its_oxygens_on_Si": 0.39, "share_of_its_oxygens_on_Hf": 0.64}}, "Si_O_Si_bridges": 42, "oxygens_on_one_Si": 12, "O_O_bonds": 0}, "structure_from_the_learned_potentials": {"cell_angstrom": [10.5, 10.5, 30.0], "elements": "Si Si O O O Si O Si Si O O Si O O Si O O O O O O Si O O Si Si Si Si O O O Si O O O O Si O Si O O O O O Si O O O Si O O Si O Si O O Si O O O Si O Si O O O O O Si O Si O Hf O Hf O O O O O O O O O Hf Hf Hf Hf O O O O O O O Hf Hf Hf O O O O O Hf Hf O O O O Hf O Hf O O O Hf O Hf Hf O Hf O O Hf O O O O Hf Hf Hf O Hf O O O O O Hf O Hf O O O Sr Sr O O Sr O O Sr O O O O Sr O O Mo O O Sr Mo", "tags": "11010011101110000100101101000010011000100000001101111100010111110011101111111111112121212122211211222122222122221212212212121221212111212111122211111111111111111111", "positions_angstrom": [[8.31, 4.669, 13.02], [5.647, 7.468, 9.648], [6.332, 1.3, 5.388], [3.015, 3.056, 13.9], [5.314, 8.679, 8.595], [4.929, 1.329, 6.242], [4.317, 1.922, 11.971], [7.667, 3.173, 10.521], [10.013, 2.423, 12.241], [9.841, 3.925, 7.115], [6.321, 2.287, 10.25], [9.644, 0.475, 14.492], [0.949, 2.929, 11.639], [1.359, 10.039, 5.634], [8.41, 9.022, 7.582], [3.289, 8.158, 5.815], [5.456, 6.79, 6.611], [7.384, 4.274, 11.701], [3.045, 9.826, 7.827], [9.927, 9.384, 7.153], [4.4, 6.561, 10.233], [8.284, 3.799, 7.576], [2.195, 4.978, 10.115], [9.381, 3.489, 13.29], [10.483, 0.13, 6.28], [7.214, 8.047, 17.119], [7.74, 1.018, 6.162], [6.879, 6.454, 7.306], [4.402, 2.863, 6.322], [0.426, 1.409, 7.15], [9.108, 7.222, 10.465], [3.821, 6.833, 6.594], [3.861, 0.31, 5.551], [4.842, 1.574, 14.679], [0.137, 9.788, 14.868], [8.003, 7.577, 6.977], [0.567, 2.962, 7.541], [3.082, 6.84, 8.072], [0.923, 3.969, 10.374], [7.867, 2.301, 7.149], [8.279, 9.181, 9.174], [9.19, 0.723, 5.408], [6.716, 6.516, 8.925], [3.444, 5.372, 5.967], [4.472, 10.071, 8.601], [1.948, 3.514, 6.967], [8.046, 0.123, 14.189], [4.552, 0.14, 10.124], [2.856, 9.693, 6.197], [9.056, 6.076, 12.763], [6.452, 0.435, 12.02], [3.342, 5.725, 9.259], [6.517, 8.022, 10.899], [7.228, 9.886, 12.974], [8.104, 3.951, 9.168], [0.556, 2.949, 9.159], [3.469, 4.04, 6.917], [10.252, 1.032, 13.027], [7.447, 10.14, 6.944], [6.172, 8.886, 13.626], [3.687, 1.643, 13.446], [8.895, 2.234, 11.057], [10.068, 6.408, 11.499], [0.867, 7.176, 11.887], [3.98, 4.497, 8.422], [5.157, 0.792, 7.775], [10.221, 4.977, 10.712], [8.413, 9.275, 11.976], [5.417, 1.192, 11.054], [7.414, 4.981, 6.881], [8.117, 8.448, 10.611], [8.447, 5.095, 16.565], [5.718, 9.326, 19.208], [0.532, 6.788, 15.887], [7.514, 6.677, 20.442], [4.265, 2.724, 18.956], [7.723, 10.223, 18.965], [5.986, 5.187, 17.788], [6.703, 7.025, 15.976], [3.997, 10.423, 18.826], [3.015, 5.18, 19.821], [9.408, 2.591, 20.961], [2.371, 9.595, 24.604], [5.879, 8.02, 20.936], [2.369, 2.911, 23.078], [4.184, 3.376, 15.469], [5.869, 8.16, 23.084], [9.494, 9.101, 19.229], [4.119, 6.757, 22.598], [5.889, 2.701, 21.017], [9.371, 9.591, 24.608], [7.619, 9.279, 22.791], [2.369, 1.535, 24.55], [5.834, 0.253, 20.621], [4.136, 7.909, 18.957], [4.121, 0.246, 24.175], [2.375, 9.055, 19.245], [9.954, 6.197, 17.617], [2.37, 6.785, 24.553], [0.62, 9.278, 22.788], [0.622, 6.758, 22.597], [0.941, 2.216, 18.707], [0.619, 4.028, 22.785], [5.87, 2.912, 23.078], [7.621, 0.244, 24.177], [2.367, 4.344, 24.605], [7.618, 6.759, 22.597], [6.227, 3.227, 16.222], [4.118, 1.508, 22.594], [7.62, 5.495, 24.177], [0.622, 1.507, 22.592], [9.37, 2.911, 23.078], [9.127, 7.938, 20.86], [5.871, 4.34, 24.607], [0.498, 7.615, 18.77], [4.119, 5.495, 24.179], [7.621, 1.507, 22.594], [7.77, 1.274, 20.486], [0.62, 5.494, 24.176], [9.37, 6.782, 24.551], [0.619, 1.302, 20.448], [4.12, 4.029, 22.79], [4.975, 5.191, 15.163], [9.37, 8.161, 23.082], [2.341, 0.073, 20.678], [4.123, 9.281, 22.787], [9.37, 1.531, 24.547], [2.918, 0.262, 13.618], [2.371, 8.161, 23.081], [4.028, 1.301, 20.47], [0.621, 0.246, 24.174], [2.447, 7.823, 20.9], [4.143, 6.623, 20.48], [0.785, 4.887, 18.156], [5.869, 9.589, 24.612], [0.64, 10.182, 18.799], [9.37, 4.342, 24.605], [2.805, 3.017, 16.789], [5.941, 3.717, 19.296], [8.835, 5.745, 19.302], [2.302, 3.634, 18.643], [5.871, 1.529, 24.545], [7.62, 4.029, 22.788], [5.867, 6.78, 24.553], [0.627, 5.775, 20.518], [1.234, 0.888, 16.641], [5.907, 5.399, 20.469], [6.268, 9.389, 17.016], [1.25, 9.231, 12.866], [9.471, 0.087, 20.678], [3.055, 6.112, 16.819], [7.507, 1.197, 16.759], [7.255, 4.932, 14.182], [8.838, 8.19, 17.284], [6.892, 7.604, 18.688], [3.04, 7.718, 14.477], [5.613, 6.626, 13.298], [9.603, 1.516, 15.709], [7.403, 2.474, 18.864], [2.216, 7.358, 16.03], [2.455, 8.917, 16.967], [2.343, 2.68, 20.862], [4.539, 9.662, 15.245], [6.705, 5.012, 16.151]]}, "structure_after_r2SCAN": {"cell_angstrom": [10.5, 10.5, 30.0], "elements": "Si Si O O O Si O Si Si O O Si O O Si O O O O O O Si O O Si Si Si Si O O O Si O O O O Si O Si O O O O O Si O O O Si O O Si O Si O O Si O O O Si O Si O O O O O Si O Si O Hf O Hf O O O O O O O O O Hf Hf Hf Hf O O O O O O O Hf Hf Hf O O O O O Hf Hf O O O O Hf O Hf O O O Hf O Hf Hf O Hf O O Hf O O O O Hf Hf Hf O Hf O O O O O Hf O Hf O O O Sr Sr O O Sr O O Sr O O O O Sr O O Mo O O Sr Mo", "tags": "11010011101110000100101101000010011000100000001101111100010111110011101111111111112121212122211211222122222122221212212212121221212111212111122211111111111111111111", "positions_angstrom": [[8.219, 4.819, 13.014], [5.651, 7.468, 9.647], [6.332, 1.3, 5.388], [2.962, 3.174, 13.823], [5.314, 8.679, 8.595], [4.929, 1.329, 6.242], [4.319, 2.021, 11.939], [7.634, 3.228, 10.537], [9.914, 2.519, 12.318], [9.841, 3.925, 7.115], [6.306, 2.324, 10.238], [9.555, 0.514, 14.559], [0.85, 3.011, 11.69], [1.359, 10.039, 5.634], [8.41, 9.022, 7.582], [3.289, 8.158, 5.815], [5.456, 6.79, 6.611], [7.347, 4.378, 11.664], [3.045, 9.826, 7.827], [9.927, 9.384, 7.153], [4.398, 6.564, 10.229], [8.284, 3.799, 7.576], [2.209, 4.954, 10.128], [9.226, 3.581, 13.337], [10.483, 0.13, 6.28], [6.993, 8.304, 17.169], [7.74, 1.018, 6.162], [6.879, 6.454, 7.306], [4.402, 2.863, 6.322], [0.426, 1.409, 7.15], [9.099, 7.254, 10.457], [3.821, 6.833, 6.594], [3.861, 0.31, 5.551], [4.748, 1.688, 14.677], [0.108, 9.87, 14.897], [8.003, 7.577, 6.977], [0.567, 2.962, 7.541], [3.082, 6.84, 8.072], [0.892, 3.984, 10.38], [7.867, 2.301, 7.149], [8.279, 9.181, 9.174], [9.19, 0.723, 5.408], [6.716, 6.516, 8.925], [3.444, 5.372, 5.967], [4.472, 10.071, 8.601], [1.948, 3.514, 6.967], [7.981, 0.109, 14.209], [4.546, 0.163, 10.117], [2.856, 9.693, 6.197], [9.13, 6.122, 12.743], [6.421, 0.48, 12.029], [3.333, 5.72, 9.265], [6.505, 8.031, 10.893], [7.18, 9.901, 12.973], [8.104, 3.951, 9.168], [0.556, 2.949, 9.159], [3.469, 4.04, 6.917], [10.156, 1.142, 13.117], [7.447, 10.14, 6.944], [6.09, 8.904, 13.567], [3.646, 1.754, 13.407], [8.842, 2.291, 11.102], [10.102, 6.456, 11.463], [0.906, 7.245, 11.802], [3.98, 4.497, 8.422], [5.157, 0.792, 7.775], [10.229, 5.051, 10.626], [8.379, 9.315, 11.972], [5.4, 1.236, 11.051], [7.414, 4.981, 6.881], [8.102, 8.465, 10.621], [8.289, 5.38, 16.539], [5.51, 9.63, 19.261], [0.354, 7.05, 15.933], [7.314, 6.978, 20.486], [4.083, 3.033, 18.988], [7.524, 10.497, 19.023], [5.844, 5.38, 17.769], [6.466, 7.282, 16.027], [3.794, 10.737, 18.881], [2.828, 5.486, 19.843], [9.217, 2.898, 20.986], [2.171, 9.889, 24.65], [5.682, 8.319, 20.975], [2.168, 3.205, 23.124], [4.087, 3.554, 15.418], [5.668, 8.454, 23.13], [9.308, 9.409, 19.276], [3.919, 7.051, 22.644], [5.703, 2.994, 21.061], [9.17, 9.885, 24.654], [7.418, 9.573, 22.837], [2.168, 1.829, 24.596], [5.633, 0.554, 20.666], [3.934, 8.215, 19.012], [3.921, 0.54, 24.221], [2.178, 9.362, 19.307], [9.753, 6.494, 17.65], [2.169, 7.079, 24.599], [0.419, 9.572, 22.834], [0.422, 7.052, 22.643], [0.845, 2.531, 18.729], [0.419, 4.322, 22.831], [5.669, 3.206, 23.124], [7.42, 0.538, 24.222], [2.166, 4.638, 24.651], [7.417, 7.053, 22.643], [6.118, 3.468, 16.107], [3.918, 1.802, 22.64], [7.419, 5.789, 24.223], [0.421, 1.801, 22.638], [9.169, 3.205, 23.124], [8.92, 8.245, 20.893], [5.67, 4.634, 24.653], [0.288, 7.914, 18.81], [3.918, 5.789, 24.225], [7.42, 1.801, 22.64], [7.576, 1.561, 20.531], [0.42, 5.788, 24.222], [9.169, 7.076, 24.597], [0.435, 1.635, 20.487], [3.919, 4.323, 22.836], [4.78, 5.399, 15.139], [9.169, 8.455, 23.128], [2.139, 0.376, 20.732], [3.922, 9.575, 22.833], [9.169, 1.825, 24.593], [2.888, 0.359, 13.498], [2.17, 8.455, 23.127], [3.82, 1.615, 20.516], [0.42, 0.54, 24.22], [2.243, 8.116, 20.943], [3.944, 6.924, 20.533], [0.594, 5.193, 18.17], [5.668, 9.883, 24.658], [0.451, 10.498, 18.835], [9.17, 4.636, 24.651], [2.691, 3.33, 16.749], [5.758, 4.002, 19.356], [8.626, 6.042, 19.33], [2.154, 3.979, 18.594], [5.67, 1.823, 24.591], [7.42, 4.323, 22.834], [5.666, 7.074, 24.599], [0.432, 6.048, 20.565], [1.142, 1.144, 16.71], [5.708, 5.706, 20.484], [6.074, 9.662, 17.053], [1.182, 9.325, 12.866], [9.294, 0.392, 20.711], [2.869, 6.433, 16.916], [7.33, 1.44, 16.796], [7.121, 5.206, 14.108], [8.614, 8.449, 17.317], [6.657, 7.875, 18.728], [2.862, 7.925, 14.514], [5.288, 6.708, 13.215], [9.464, 1.55, 15.776], [7.196, 2.738, 18.893], [2.024, 7.651, 16.088], [2.282, 9.218, 17.004], [2.153, 2.98, 20.931], [4.474, 9.769, 15.181], [6.553, 5.282, 16.133]]}, "run_times": ["melt and quench of 2 cells with the learned potential PET-MAD, 64 runs (164 atoms): 2,013 to 4,847 s each on 4 vCPUs (AMD EPYC, Intel Xeon).", "r²SCAN relaxation, 128 runs (164 atoms): 104 to 1,006 s each on 16 vCPUs (AMD EPYC, Intel Xeon).", "HSE06 single point, 4 runs (164 atoms): 482 to 941 s each on 16 vCPUs (AMD EPYC, Intel Xeon)."]}